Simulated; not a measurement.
{"formula": "C14H10F6N6", "space_group": "C2/c", "property": "orbital make-up of the electronic states", "method": {"name": "r²SCAN+rVV10, with Löwdin's projections of the states", "program": "our DFT code", "known_error": "In our tests on 61 crystals, our DFT code and VASP agreed within 0.05 eV on a centre and 1 point on a share nine times in ten, but another choice of orbitals often changes a share by 10 to 60% of itself, and typically moves a centre by 0.1 eV, or by 0.3 for an early metal's d and 0.7 for a metal's p."}, "notes": ["Our DFT code projects the states on free atoms' orbitals, made orthogonal by Löwdin's method, and our own script averages over energy, so counts and shares are approximate.", "A shell's centre is the mean energy of the middle 80% of its filled states, over all its element's atoms, and its marks are the means around their 10% and 90% points. Its count includes its share of the bonds, so a formally empty shell has one too.", "What a shell has below the lowest energy that is counted, as in the 2s bands of N, O and F, is left out, so its count can be short.", "Energies are from the valence-band top, and states are counted down to −12 eV. A shell may have gaps between its marks, so its centre is a mean and needn't be a level. Weight in a distant band can pull a mark far out, and the centre too.", "The shares of the highest filled and the lowest empty state are means over any states that are degenerate with them. Those within 0.3 eV can differ, since a flatter band nearby can outweigh that state.", "The rest of the states lies in shells that aren't named, such as most elements' outer s, or in no orbital, as between the atoms.", "The remaining notes are on the crystal's structure and ground state.", "In a crystal of molecules, the gap in r²SCAN+rVV10 was typically 35 to 45% narrower than by G₀W₀ in our tests."], "structure": {"cell": {"a": 8.263, "b": 15.722, "c": 10.822, "beta": 98.31}, "sites": [["C", "4e", 0, 0.0442, 0.25], ["C", "4e", 0, 0.2138, 0.25], ["C", "8f", 0.0757, 0.0918, 0.3498], ["C", "8f", 0.1052, 0.3691, 0.9389], ["C", "8f", 0.1516, 0.1605, 0.624], ["C", "8f", 0.1896, 0.4529, 0.9556], ["C", "8f", 0.1943, 0.4826, 0.3663], ["C", "8f", 0.2084, 0.0801, 0.5731], ["H", "4e", 0, 0.2829, 0.25], ["H", "4e", 0, 0.9758, 0.25], ["H", "8f", 0.0204, 0.1694, 0.596], ["H", "8f", 0.1425, 0.4824, 0.269], ["H", "8f", 0.1777, 0.1579, 0.7257], ["H", "8f", 0.2131, 0.2159, 0.5916], ["N", "8f", 0.0756, 0.1762, 0.3522], ["N", "8f", 0.1622, 0.0501, 0.4538], ["N", "8f", 0.2233, 0.0282, 0.9356], ["F", "8f", 0.0459, 0.3772, 0.6264], ["F", "8f", 0.0896, 0.3322, 0.048], ["F", "8f", 0.1867, 0.3138, 0.8746]], "relaxed_in": "r²SCAN+rVV10", "starting_structure": "a measured one from the Crystallography Open Database"}, "values": {"filled_shells": {"C 2p": {"electrons_per_atom": 2.5, "centre_eV": -5.03, "lower_mark_eV": -9.4, "upper_mark_eV": -0.9}, "H 1s": {"electrons_per_atom": 0.7, "centre_eV": -5.01, "lower_mark_eV": -8.6, "upper_mark_eV": -2.6}, "N 2p": {"electrons_per_atom": 3.3, "centre_eV": -4.22, "lower_mark_eV": -9.8, "upper_mark_eV": -0.6}, "F 2p": {"electrons_per_atom": 5.2, "centre_eV": -5.76, "lower_mark_eV": -9.4, "upper_mark_eV": -3.9}}, "shares_within_0.3_eV_of_the_valence_band_top_percent": {"C 2p": 67, "N 2p": 28, "H 1s": 3, "F 2p": 1, "the rest": 1}, "shares_within_0.3_eV_of_the_conduction_band_bottom_percent": {"C 2p": 57, "N 2p": 37, "H 1s": 1, "F 2p": 1, "the rest": 3}, "shares_of_the_highest_filled_state_percent": {"C 2p": 74, "N 2p": 23, "F 2p": 1, "H 1s": 1, "the rest": 1}, "shares_of_the_lowest_empty_state_percent": {"C 2p": 59, "N 2p": 35, "H 1s": 2, "F 2p": 1, "the rest": 4}}, "ground_state": {"method": "r²SCAN+rVV10", "program": "our DFT code", "energy_above_hull_meV_per_atom": 297, "magnetic_order": "none"}, "notes_on_the_results": {"notes": ["The remaining notes are on the crystal's structure and ground state.", "Its volume ends 7% smaller than in the measured structure from which it began. The calculation leaves out thermal and zero-point expansion."]}, "run_times": {"this_property": ["Our DFT code, r²SCAN+rVV10 single point with density of states (72 atoms, 48 k-points, 384-point k-mesh for the density of states): 2.5 min on 16 vCPUs (Intel Xeon)."]}}